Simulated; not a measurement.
{"material": "amorphous As₂₆Se₄₁Te₃₃", "nominal_atomic_percent": {"As": 26.0, "Se": 41.0, "Te": 33.0}, "how_its_cells_were_made": "A learned potential (a NEP) cooled 6 melts of about 100 atoms (starting temperature 1200 K) at 0.7 K/ps, under 0.3 GPa, and another, PET-MAD, annealed them. VASP, in r²SCAN+rVV10 without spin, then relaxed each glass's atoms and volume at 0 K. The melts were cooled under a load, which was chosen to bring six trial glasses near their measured densities. So fast a quench leaves more disorder than a real glass has, and the composition may really crystallise or unmix.", "cell": "Number 1 of 5. One cell's values scatter about the glass's.", "atoms_in_the_cell": {"As": 26, "Se": 41, "Te": 33}, "structure": {"method": "A learned potential's quench, last relaxed in r²SCAN+rVV10 by our DFT code.", "cubic_cell_side_angstrom": 14.719, "positions_angstrom": {"As": [[7.57, 13.62, 4.91], [14.17, 6.57, 2.29], [1.5, 6.88, 8.48], [0.89, 9.34, 1.03], [7.57, 14.24, 8.74], [5.11, 5.11, 11.82], [12.17, 1.87, 0.65], [13.2, 7.99, 12.17], [12.58, 9.05, 6.04], [1.42, 13.0, 3.26], [2.22, 6.27, 4.54], [2.97, 3.08, 14.03], [10.83, 6.05, 0.67], [10.64, 9.27, 9.97], [12.34, 12.16, 4.75], [1.97, 9.4, 12.14], [10.14, 1.59, 4.45], [5.03, 11.07, 4.27], [5.85, 14.68, 10.59], [8.35, 9.69, 5.29], [10.65, 5.14, 11.94], [0.09, 14.37, 0.09], [2.5, 7.47, 0.19], [14.17, 0.98, 5.21], [0.32, 4.06, 6.73], [10.53, 13.73, 11.06]], "Se": [[3.01, 10.48, 5.51], [3.88, 0.68, 9.32], [7.62, 7.69, 8.16], [14.18, 12.83, 1.86], [4.94, 4.46, 14.14], [6.18, 8.97, 4.47], [7.12, 6.4, 11.91], [4.43, 5.95, 5.49], [10.09, 8.6, 12.29], [4.08, 7.79, 2.09], [1.2, 10.34, 10.07], [9.79, 14.25, 5.65], [8.9, 1.32, 9.61], [3.82, 7.45, 8.54], [7.59, 6.44, 0.45], [11.36, 3.0, 11.07], [7.52, 11.71, 6.37], [11.38, 11.07, 6.71], [12.5, 4.84, 1.96], [1.6, 0.71, 3.81], [4.9, 12.44, 10.74], [9.88, 4.24, 14.08], [12.8, 8.2, 9.77], [1.27, 5.59, 0.94], [0.72, 10.72, 13.78], [0.81, 7.3, 12.06], [12.53, 14.58, 13.99], [1.35, 4.0, 4.52], [6.44, 3.23, 11.03], [8.98, 12.49, 9.7], [0.82, 7.35, 6.18], [0.5, 1.69, 7.23], [9.05, 6.02, 2.33], [11.3, 8.09, 4.23], [2.14, 4.56, 8.21], [13.47, 8.23, 0.73], [12.91, 5.63, 12.62], [9.89, 7.27, 8.89], [14.12, 13.43, 5.91], [3.18, 13.36, 1.65], [13.99, 10.36, 4.58]], "Te": [[4.88, 1.8, 7.26], [6.86, 9.7, 9.65], [10.78, 10.67, 13.68], [8.08, 1.85, 2.79], [1.15, 14.03, 11.48], [14.7, 1.99, 1.43], [6.08, 0.51, 0.44], [6.11, 8.73, 12.27], [0.07, 1.79, 11.91], [4.86, 11.86, 13.23], [7.75, 12.52, 2.55], [11.09, 0.23, 2.39], [7.65, 11.64, 13.52], [8.76, 3.33, 7.69], [11.04, 5.71, 5.38], [3.87, 0.66, 13.43], [3.82, 10.85, 1.85], [11.54, 2.94, 6.9], [12.05, 0.12, 9.21], [12.59, 4.19, 9.18], [6.24, 8.55, 0.8], [5.09, 4.98, 3.21], [3.68, 14.34, 5.35], [5.61, 2.36, 3.91], [12.33, 11.82, 11.58], [3.27, 12.34, 7.24], [2.13, 3.59, 11.59], [9.56, 10.52, 3.11], [8.34, 5.73, 5.89], [14.19, 13.12, 9.37], [6.03, 4.1, 8.68], [3.78, 9.93, 9.39], [8.13, 14.46, 13.53]]}}, "density": {"method": "The volume that VASP's r²SCAN+rVV10 gave after the learned potential's quench.", "known_error": "It was about 4% under the measured density in 32 chalcogenide glasses and films.", "g_per_cm3": 4.89}, "thermal_conductivity": {"method": "Calculated by the harmonic theory of Allen and Feldman, in r²SCAN+rVV10 without spin, by our plane-wave PAW DFT code. That relaxed the cell's atoms again at its volume, to 0.003 eV/Å, and found its force constants by perturbation theory, at 300 eV and Γ. They were interpolated to 4×4×4 wavevectors, with the long-ranged forces of the Born charges. A mode's diffusivity sums its couplings to the others by the heat flux, and we gave that sum's delta function a Gaussian's standard deviation of 0.31 meV, which is four spacings of the lower half of the modes. The modes have Bose–Einstein statistics, and the structure is frozen at every temperature. Anharmonicity, the long free paths of sound waves, any electrons' heat and a film's interfaces are left out.", "known_error": "It usually reads low, and it failed its check on changes. For about 35 chalcogenide glasses and films at room temperature, it gave a median of about 0.75 of the measured value, and 0.6 to 1.15 for eight in ten. Most bulk selenides read about 0.7, as did Ge₂Sb₂Te₅, the best-measured film, while one laboratory's films and two Te-rich glasses mostly read high. It followed the changes among bulk Ge–Ga–Se glasses, but among like tellurides it did worse than assuming none. Other temperatures are unchecked, and many such glasses soften or crystallise below 600 K.", "at_300_k_w_per_m_k": 0.138, "along_x_y_and_z_at_300_k_w_per_m_k": [0.142, 0.154, 0.119], "by_temperature_w_per_m_k": {"100 K": 0.129, "150 K": 0.134, "200 K": 0.137, "250 K": 0.138, "300 K": 0.138, "400 K": 0.139, "500 K": 0.139, "600 K": 0.139}}, "dielectric_response": {"method": "Perturbation theory in r²SCAN+rVV10 by our DFT code, on one shifted k-point, with the ions' part from the harmonic modes at Γ. One soft mode can dominate that part in a cell.", "known_error": "These weren't checked against measurements, and defect levels in a quenched cell's gap can inflate them. In 99 chalcogenide cells the electronic constant was a median 6% above that of a method in VASP, and the static one 9%. In this cell, the program warned that the k-points may be too few for this response.", "electronic_dielectric_constant": 11.5, "static_dielectric_constant": 19.6, "mean_born_charges_e": {"As": 1.74, "Se": -1.23, "Te": 0.16}}, "notes_on_the_results": {"remarks": ["One melt gave no relaxation. The relaxation stalled."]}, "run_times": ["r²SCAN+rVV10 relaxation, perturbation theory with a field and Allen–Feldman sums in our DFT code (100 atoms): 1,199 s on 16 vCPUs (AMD EPYC)."]}